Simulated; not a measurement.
{"material": "amorphous SiO₂/largely crystalline HfO₂ with an oxide layer of 50% Mo and 50% P", "family": "dipole layers between amorphous silica and largely crystalline hafnia", "design": {"dopant": "Mo", "codopant": "P", "share": 50}, "added_cations_1e14_per_cm2": {"Mo": 3.63, "P": 3.63}, "method": "Learned potentials made this structure. NEP89 quenched the two films, and PET-MAD relaxed them, and then, with every mass set to 25 u, melted the middle of the stack at 5000 K, held it at 3200 K for 4.5 ps, cooled it to 1400 K in 9 ps and then to 100 K, and relaxed it. r²SCAN at 500 eV (PAW, Γ point, dipole correction) then relaxed it for up to 12 steps, towards 0.12 eV/Å. Atoms tagged 0 stayed where the potentials put them, and those tagged 2 moved as one body. The undoped stacks' and crystalline oxides' values were calculated beforehand in the DFT code, with the same PAW files. A threshold shift is the vacuum step of a blank, which is the same stack with a layer of HfO₂, less this stack's. In trials with P alone, no chain of bonds joined the silica to the hafnia in 3 of 16 cells. The shift of such a cell is that of two separate faces with the oxide between them, and not of a bonded gate stack.", "check_against_measurements": "This method missed its check: for six elements, differences between mean shifts were 0.32 V off, where 0.25 was allowed and predicting no change gives 0.44. That supports a large change's direction, and not its size. The other quantities are unchecked. No measured shift was compared for Mo. No measured shift was compared for P.", "limits": "There is no silicon channel, gate metal or fixed charge, and the layer was put at the interface by hand. The potentials have no explicit long-range electrostatics. PET-MAD's energies favour large dipoles more than r²SCAN's do, so it probably exaggerates differences between layers. The slab's free faces can set its gap. The melt's height is fixed by an assumed volume for each oxide, which the added thickness mostly repeats.", "note": "This is one small glass. Its step scatters from glass to glass by 0.6 to 1.2 V, depending on the layer, so only the mean of many is a prediction. A state's shares are as the DFT code divides it among the atoms, and another division would give other shares.", "zero_of_the_shifts": "The blank only adds HfO₂ to HfO₂, which should shift nothing, yet its vacuum step lies 0.26 ± 0.05 V from that of the stack with no layer, for an unknown cause. So the zero of these shifts is unsure by about that much, and those from the blank were mostly more negative than the measured ones.", "threshold_shift_of_all_cells_V": {"mean": -0.335, "standard_error": 0.084, "cells": 124, "mean_from_the_stack_with_no_layer": -0.061}, "r2SCAN": {"vacuum_step_hafnia_less_silica_eV": -2.051, "slab_gap_eV": 1.542, "highest_filled_state_shares": {"Si": 0.0, "O": 0.94, "Hf": 0.01, "P": 0.04, "Mo": 0.01}, "lowest_empty_state_shares": {"Si": 0.0, "O": 0.33, "Hf": 0.05, "P": 0.0, "Mo": 0.62}, "threshold_shift_V": 0.446, "largest_force_left_eV_per_angstrom": 0.065, "dopants": {"Mo": {"effective_coordination_number": 3.94, "oxygen_bond_angstrom": 1.795, "share_of_its_oxygens_on_Si": 0.17, "share_of_its_oxygens_on_Hf": 0.39}, "P": {"effective_coordination_number": 3.93, "oxygen_bond_angstrom": 1.538, "share_of_its_oxygens_on_Si": 0.06, "share_of_its_oxygens_on_Hf": 0.69}}, "Si_O_Si_bridges": 46, "oxygens_on_one_Si": 4, "O_O_bonds": 0}, "structure_from_the_learned_potentials": {"cell_angstrom": [10.5, 10.5, 31.0], "elements": "Si Si O O Si O O Si O Si Si Si O O O O Si Si O O O O Si O O O O O Si O Si O O O O O Si O Si O Si O O O O O O O O O Si O Si Si Si Si O Si O O O O O Si Si O O O O O O Si O Hf O Hf O O O O O O O O O Hf O Hf Hf O O O O O O Hf Hf O Hf Hf O O O O O O Hf Hf O Hf Hf Hf O O Hf O Hf O O Hf O Hf O O Hf Hf O Hf O O O O O O Hf O O O O Hf O Hf O O O O P O Mo O P Mo P Mo O O O O O O O O O O O O O Mo O O O P O O", "tags": "011000010001101000101101010110100101011010111000000101110001111011010101222121111121211212211212111121122221112122212222222212112221112211221111111111111111111111111111111111", "positions_angstrom": [[4.136, 7.156, 6.529], [6.965, 9.752, 12.148], [7.707, 2.344, 11.404], [8.192, 3.64, 8.847], [0.783, 10.255, 6.181], [3.46, 0.611, 9.213], [5.888, 6.121, 8.748], [3.959, 6.572, 11.739], [10.328, 5.417, 8.126], [1.398, 2.364, 6.674], [1.23, 7.497, 6.1], [6.014, 7.101, 13.708], [7.717, 0.346, 13.106], [1.045, 3.868, 6.25], [2.512, 2.919, 10.169], [9.166, 0.664, 9.046], [3.33, 0.616, 7.606], [4.938, 7.411, 9.144], [4.583, 6.556, 13.212], [4.761, 0.127, 7.066], [5.692, 2.017, 13.072], [7.011, 5.887, 13.304], [5.347, 4.935, 7.725], [3.369, 1.03, 11.795], [4.253, 4.158, 8.635], [6.46, 8.503, 13.051], [7.31, 9.97, 7.282], [1.008, 6.426, 10.286], [9.214, 8.204, 10.888], [4.71, 5.647, 6.41], [8.5, 3.381, 10.425], [0.608, 2.029, 8.055], [0.932, 1.259, 5.545], [1.062, 0.746, 10.322], [3.703, 7.352, 8.088], [3.726, 5.076, 11.131], [5.804, 9.42, 7.35], [5.019, 2.696, 10.686], [8.383, 5.631, 12.503], [8.168, 1.87, 6.9], [10.456, 1.564, 9.464], [9.794, 10.191, 6.777], [0.871, 6.663, 13.071], [5.77, 0.064, 11.388], [2.73, 7.611, 11.713], [0.265, 6.257, 5.657], [1.03, 7.616, 7.729], [5.348, 8.243, 6.282], [2.071, 10.156, 7.199], [5.714, 8.797, 8.854], [7.937, 3.423, 7.274], [10.016, 2.812, 10.388], [8.584, 0.428, 7.524], [2.576, 1.298, 10.403], [3.898, 3.769, 10.168], [1.169, 7.368, 11.632], [6.418, 3.913, 7.097], [10.377, 4.962, 6.564], [2.784, 7.264, 5.672], [4.936, 7.354, 10.732], [0.213, 8.659, 11.399], [8.272, 4.794, 11.138], [9.427, 4.913, 13.532], [0.256, 6.779, 8.894], [4.951, 1.433, 11.746], [8.032, 9.275, 11.014], [2.973, 2.084, 6.976], [9.432, 7.644, 9.372], [0.846, 8.879, 5.33], [8.886, 7.052, 11.966], [8.918, 4.305, 6.319], [7.319, 1.915, 12.937], [3.595, 0.295, 25.606], [10.214, 7.292, 24.143], [6.081, 2.043, 23.843], [7.876, 4.955, 18.321], [6.078, 5.542, 23.85], [3.94, 3.568, 15.317], [9.222, 9.233, 17.48], [5.488, 1.554, 17.452], [0.947, 0.205, 18.549], [9.906, 7.191, 22.005], [0.829, 9.041, 23.85], [3.999, 6.336, 16.665], [0.827, 5.543, 23.856], [8.479, 9.17, 21.564], [7.502, 0.353, 21.411], [2.302, 2.043, 25.235], [3.265, 9.156, 21.581], [8.843, 3.791, 25.611], [8.804, 2.048, 23.647], [6.948, 3.179, 18.804], [2.4, 0.539, 21.673], [3.557, 2.05, 23.651], [4.19, 8.787, 19.795], [10.214, 3.792, 24.14], [3.856, 1.926, 21.504], [9.388, 5.16, 19.874], [8.283, 5.489, 21.578], [8.423, 2.116, 21.622], [6.079, 9.042, 23.847], [7.33, 8.851, 19.312], [6.858, 5.727, 19.902], [3.555, 9.04, 23.654], [3.592, 3.792, 25.609], [8.801, 5.542, 23.654], [2.3, 5.541, 25.239], [0.761, 7.268, 20.523], [5.101, 1.929, 19.931], [5.866, 7.46, 20.149], [2.3, 9.041, 25.238], [0.825, 0.641, 20.439], [8.843, 0.295, 25.601], [8.842, 7.292, 25.613], [7.549, 9.041, 25.235], [1.397, 9.157, 20.681], [10.217, 0.293, 24.134], [6.402, 3.791, 25.66], [3.552, 5.542, 23.653], [7.551, 2.043, 25.231], [3.592, 7.292, 25.608], [4.967, 0.293, 24.136], [6.404, 0.294, 25.66], [1.152, 3.791, 25.666], [3.49, 5.659, 21.492], [7.549, 5.541, 25.238], [3.454, 9.006, 14.463], [3.446, 7.605, 18.222], [1.154, 0.293, 25.661], [1.152, 7.294, 25.67], [6.401, 7.293, 25.663], [9.992, 0.206, 21.962], [4.762, 0.208, 22.068], [4.799, 7.267, 21.956], [4.964, 3.792, 24.135], [8.803, 9.038, 23.652], [4.345, 3.858, 21.96], [2.293, 7.284, 21.848], [0.829, 2.044, 23.847], [4.964, 7.29, 24.137], [8.664, 3.849, 16.698], [0.817, 9.294, 17.248], [4.121, 6.225, 19.666], [9.958, 3.86, 21.986], [9.072, 7.259, 14.867], [1.448, 7.606, 18.52], [5.549, 2.57, 18.61], [7.36, 7.482, 21.622], [9.382, 3.619, 15.086], [1.019, 7.597, 15.865], [8.599, 8.367, 18.566], [0.485, 3.775, 20.1], [5.511, 6.595, 16.67], [0.118, 6.586, 14.765], [8.505, 6.946, 18.033], [6.408, 5.403, 16.952], [4.471, 3.577, 18.134], [5.63, 7.617, 17.841], [9.814, 2.15, 20.109], [5.974, 7.259, 15.347], [2.234, 2.388, 17.125], [1.896, 2.586, 20.484], [3.792, 0.721, 15.601], [0.242, 4.969, 15.59], [7.987, 2.831, 14.083], [0.52, 3.914, 18.436], [1.579, 5.254, 20.626], [3.811, 2.421, 16.545], [10.441, 2.34, 15.126], [1.453, 10.255, 15.597], [3.049, 9.215, 17.011], [2.982, 9.899, 15.521], [9.582, 8.477, 19.811], [7.349, 3.742, 21.734]]}, "structure_after_r2SCAN": {"cell_angstrom": [10.5, 10.5, 31.0], "elements": "Si Si O O Si O O Si O Si Si Si O O O O Si Si O O O O Si O O O O O Si O Si O O O O O Si O Si O Si O O O O O O O O O Si O Si Si Si Si O Si O O O O O Si Si O O O O O O Si O Hf O Hf O O O O O O O O O Hf O Hf Hf O O O O O O Hf Hf O Hf Hf O O O O O O Hf Hf O Hf Hf Hf O O Hf O Hf O O Hf O Hf O O Hf Hf O Hf O O O O O O Hf O O O O Hf O Hf O O O O P O Mo O P Mo P Mo O O O O O O O O O O O O O Mo O O O P O O", "tags": "011000010001101000101101010110100101011010111000000101110001111011010101222121111121211212211212111121122221112122212222222212112221112211221111111111111111111111111111111111", "positions_angstrom": [[4.136, 7.156, 6.529], [6.973, 9.775, 12.091], [7.712, 2.351, 11.382], [8.192, 3.64, 8.847], [0.783, 10.255, 6.181], [3.46, 0.611, 9.213], [5.888, 6.121, 8.748], [3.947, 6.581, 11.724], [10.328, 5.417, 8.126], [1.398, 2.364, 6.674], [1.23, 7.497, 6.1], [6.02, 7.121, 13.63], [7.724, 0.347, 13.074], [1.045, 3.868, 6.25], [2.509, 2.918, 10.164], [9.166, 0.664, 9.046], [3.33, 0.616, 7.606], [4.938, 7.411, 9.144], [4.574, 6.565, 13.196], [4.761, 0.127, 7.066], [5.707, 2.01, 13.06], [7.005, 5.895, 13.242], [5.347, 4.935, 7.725], [3.377, 1.042, 11.792], [4.253, 4.158, 8.635], [6.459, 8.513, 12.962], [7.31, 9.97, 7.282], [1.009, 6.429, 10.282], [9.222, 8.226, 10.862], [4.71, 5.647, 6.41], [8.518, 3.382, 10.412], [0.608, 2.029, 8.055], [0.932, 1.259, 5.545], [1.066, 0.74, 10.318], [3.703, 7.352, 8.088], [3.692, 5.088, 11.123], [5.804, 9.42, 7.35], [5.015, 2.727, 10.695], [8.388, 5.654, 12.464], [8.168, 1.87, 6.9], [10.461, 1.559, 9.461], [9.794, 10.191, 6.777], [0.881, 6.684, 13.037], [5.78, 0.094, 11.341], [2.737, 7.644, 11.683], [0.265, 6.257, 5.657], [1.03, 7.616, 7.729], [5.348, 8.243, 6.282], [2.071, 10.156, 7.199], [5.714, 8.797, 8.854], [7.937, 3.423, 7.274], [10.03, 2.809, 10.388], [8.584, 0.428, 7.524], [2.577, 1.298, 10.401], [3.885, 3.781, 10.164], [1.179, 7.394, 11.604], [6.418, 3.913, 7.097], [10.377, 4.962, 6.564], [2.784, 7.264, 5.672], [4.946, 7.345, 10.73], [0.22, 8.681, 11.375], [8.294, 4.798, 11.118], [9.437, 4.956, 13.504], [0.256, 6.779, 8.894], [4.954, 1.45, 11.732], [8.047, 9.304, 10.968], [2.973, 2.084, 6.976], [9.436, 7.649, 9.357], [0.846, 8.879, 5.33], [8.889, 7.078, 11.943], [8.918, 4.305, 6.319], [7.33, 1.916, 12.91], [3.722, 0.361, 25.473], [10.342, 7.358, 24.009], [6.208, 2.109, 23.709], [7.991, 4.994, 18.208], [6.205, 5.608, 23.716], [4.206, 3.605, 15.056], [9.357, 9.288, 17.358], [5.639, 1.6, 17.279], [1.126, 0.261, 18.428], [10.028, 7.251, 21.87], [0.956, 9.107, 23.717], [4.119, 6.362, 16.582], [0.954, 5.609, 23.722], [8.606, 9.228, 21.434], [7.632, 0.412, 21.29], [2.429, 2.109, 25.101], [3.396, 9.219, 21.45], [8.97, 3.857, 25.478], [8.931, 2.114, 23.514], [7.02, 3.244, 18.7], [2.543, 0.609, 21.522], [3.684, 2.116, 23.517], [4.306, 8.841, 19.661], [10.341, 3.859, 24.006], [3.989, 1.995, 21.365], [9.511, 5.192, 19.744], [8.409, 5.555, 21.452], [8.576, 2.155, 21.485], [6.206, 9.108, 23.714], [7.46, 8.919, 19.176], [6.985, 5.785, 19.798], [3.682, 9.107, 23.52], [3.72, 3.858, 25.476], [8.928, 5.608, 23.521], [2.428, 5.607, 25.106], [0.896, 7.338, 20.4], [5.145, 1.97, 19.736], [5.994, 7.521, 20.016], [2.427, 9.107, 25.104], [0.967, 0.707, 20.305], [8.97, 0.361, 25.468], [8.969, 7.358, 25.479], [7.677, 9.107, 25.102], [1.511, 9.228, 20.592], [10.345, 0.359, 24.001], [6.529, 3.857, 25.527], [3.679, 5.608, 23.519], [7.678, 2.109, 25.098], [3.719, 7.358, 25.474], [5.094, 0.359, 24.003], [6.531, 0.36, 25.527], [1.279, 3.857, 25.533], [3.609, 5.724, 21.356], [7.676, 5.607, 25.104], [3.569, 9.047, 14.31], [3.556, 7.662, 18.1], [1.282, 0.36, 25.527], [1.279, 7.36, 25.537], [6.528, 7.359, 25.53], [10.113, 0.3, 21.825], [4.893, 0.277, 21.932], [4.926, 7.329, 21.824], [5.091, 3.858, 24.002], [8.931, 9.105, 23.519], [4.473, 3.925, 21.829], [2.42, 7.35, 21.72], [0.957, 2.11, 23.714], [5.091, 7.356, 24.003], [8.75, 3.804, 16.654], [0.943, 9.371, 17.1], [4.247, 6.282, 19.543], [10.116, 3.913, 21.856], [9.077, 7.28, 14.835], [1.571, 7.713, 18.413], [5.645, 2.609, 18.431], [7.482, 7.56, 21.501], [9.43, 3.626, 15.015], [1.062, 7.649, 15.78], [8.727, 8.423, 18.439], [0.61, 3.832, 19.97], [5.625, 6.639, 16.577], [0.124, 6.614, 14.723], [8.629, 6.997, 17.929], [6.542, 5.459, 16.843], [4.586, 3.618, 17.924], [5.756, 7.664, 17.74], [9.952, 2.216, 19.952], [6.053, 7.319, 15.261], [2.346, 2.566, 16.754], [2.034, 2.682, 20.376], [3.945, 0.757, 15.446], [0.264, 5.0, 15.548], [8.016, 2.842, 14.046], [0.667, 3.964, 18.303], [1.706, 5.323, 20.488], [3.966, 2.5, 16.302], [10.514, 2.368, 14.984], [1.601, 10.316, 15.457], [3.191, 9.249, 16.852], [3.125, 9.946, 15.371], [9.71, 8.535, 19.686], [7.514, 3.793, 21.608]]}, "run_times": ["melt and quench of 2 cells with the learned potential PET-MAD, 64 runs (174 atoms): 2,265 to 5,448 s each on 4 vCPUs (AMD EPYC, Intel Xeon).", "r²SCAN relaxation, 127 runs (174 atoms): 117 to 1,138 s each on 16 vCPUs (AMD EPYC, Intel Xeon).", "HSE06 single point, 4 runs (174 atoms): 547 to 857 s each on 16 vCPUs (AMD EPYC)."]}